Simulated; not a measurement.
{"formula": "NaCrP2O7", "space_group": "P2_1/c", "property": "electric field gradients and quadrupole couplings", "method": {"name": "r²SCAN+U (U = 1 eV on Cr)", "program": "dft", "known_error": "In our tests on 74 crystals, none a known magnet or with a U, 83 quadrupole couplings lay typically 10% from the measured ones, but small ones can be far off, and in four salts with nearly degenerate d orbitals Fe's Mössbauer splittings were mostly 1.6 to 3 times too large."}, "notes": ["The gradients are for atoms at rest. Vzz is the tensor's principal value of largest size. A coupling is the size of eQVzz/h, for the isotope's tabulated quadrupole moment Q (Stone, IAEA, INDC(NDS)-0833, 2021). A site's number counts its element's sites in the structure's order.", "The gradients are those of the magnetic state, whose order, uneven filling of the orbitals or slight distortion can give a site a gradient or an asymmetry that the structure's symmetry forbids. Where it makes a site's atoms differ, the largest is given. An NQR line leaves out the hyperfine field of that order, which would split it.", "The remaining notes are on the crystal's structure and ground state.", "In our tests on oxides, the gap in r²SCAN with a U missed measured ones by 0.5 eV on average, and was about as often too wide as too narrow.", "r²SCAN+U can choose the wrong magnetic order, or give one to a crystal that really has none."], "caution": "The crystal's structure or ground state is in some doubt; see the notes after the results.", "values": {"sites": {"Na": {"Vzz_1e21_V_per_m2": -1.14, "asymmetry": 0.31, "Vzz_axis": "towards a neighbouring O", "isotope": "23Na", "quadrupole_coupling_size_MHz": 2.87, "highest_NQR_line_MHz": 1.46}, "Cr": {"Vzz_1e21_V_per_m2": 0.41, "asymmetry": 0.24, "isotope": "53Cr", "quadrupole_coupling_size_MHz": 1.49, "highest_NQR_line_MHz": 0.753}, "P1": {"Vzz_1e21_V_per_m2": 5.92, "asymmetry": 0.14}, "P2": {"Vzz_1e21_V_per_m2": 5.39, "asymmetry": 0.14}, "O1": {"Vzz_1e21_V_per_m2": 10.4, "asymmetry": 0.26, "isotope": "17O", "quadrupole_coupling_size_MHz": 6.42, "highest_NQR_line_MHz": 1.9}, "O2": {"Vzz_1e21_V_per_m2": 8.89, "asymmetry": 0.56, "isotope": "17O", "quadrupole_coupling_size_MHz": 5.5, "highest_NQR_line_MHz": 1.57}, "O3": {"Vzz_1e21_V_per_m2": 9.29, "asymmetry": 0.41, "isotope": "17O", "quadrupole_coupling_size_MHz": 5.75, "highest_NQR_line_MHz": 1.67}, "O4": {"Vzz_1e21_V_per_m2": 9.55, "asymmetry": 0.42, "isotope": "17O", "quadrupole_coupling_size_MHz": 5.91, "highest_NQR_line_MHz": 1.72}, "O5": {"Vzz_1e21_V_per_m2": 10.7, "asymmetry": 0.16, "isotope": "17O", "quadrupole_coupling_size_MHz": 6.65, "highest_NQR_line_MHz": 1.98}, "O6": {"Vzz_1e21_V_per_m2": 13.1, "asymmetry": 0.44, "isotope": "17O", "quadrupole_coupling_size_MHz": 8.11, "highest_NQR_line_MHz": 2.35}, "O7": {"Vzz_1e21_V_per_m2": 9.61, "asymmetry": 0.6, "isotope": "17O", "quadrupole_coupling_size_MHz": 5.95, "highest_NQR_line_MHz": 1.68}}}, "structure": {"cell": {"a": 7.301, "b": 7.819, "c": 9.499, "beta": 111.74}, "sites": [["Na", "4e", 0.2095, 0.0223, 0.2063], ["Cr", "4e", 0.2412, 0.007, 0.7526], ["P", "4e", 0.1725, 0.7109, 0.9558], ["P", "4e", 0.4253, 0.2457, 0.0444], ["O", "4e", 0.0321, 0.5847, 0.8499], ["O", "4e", 0.1379, 0.6038, 0.4007], ["O", "4e", 0.191, 0.7029, 0.1202], ["O", "4e", 0.3087, 0.2156, 0.8772], ["O", "4e", 0.3145, 0.1334, 0.6064], ["O", "4e", 0.3772, 0.6525, 0.9414], ["O", "4e", 0.4877, 0.0823, 0.1378]], "relaxed_in": "r²SCAN+U (U = 1 eV on Cr)", "starting_structure": "a calculated one from the Materials Project"}, "ground_state": {"method": "r²SCAN+U", "program": "dft", "energy_above_hull_meV_per_atom": 0, "magnetic_order": "antiferromagnetic", "kind_of_order_is_decided_in_this_method": false}, "notes_on_the_results": {"notes": ["The remaining notes are on the crystal's structure and ground state.", "The magnetic order is undecided, since the lowest states are too close to rank with confidence.", "The gap depends on the order: in r²SCAN+U and on the same k-points, another state, with a net moment of 1.5 μB per formula unit, has a gap that is 0.33 eV narrower."]}, "run_times": {"this_property": ["r²SCAN+U single point with electric field gradients (44 atoms, 80 k-points, spin-polarised): 1.8 min on 16 vCPUs (AMD EPYC)."]}}